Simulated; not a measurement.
{"material": "amorphous SiO₂/largely crystalline HfO₂ with an oxide layer of 75% Be and 25% Li", "family": "dipole layers between amorphous silica and largely crystalline hafnia", "design": {"dopant": "Li", "codopant": "Be", "share": 75}, "added_cations_1e14_per_cm2": {"Be": 5.44, "Li": 1.81}, "method": "Learned potentials made this structure. NEP89 quenched the two films, and PET-MAD relaxed them, and then, with every mass set to 25 u, melted the middle of the stack at 5000 K, held it at 3200 K for 4.5 ps, cooled it to 1400 K in 9 ps and then to 100 K, and relaxed it. r²SCAN at 500 eV (PAW, Γ point, dipole correction) then relaxed it for up to 12 steps, towards 0.12 eV/Å. Atoms tagged 0 stayed where the potentials put them, and those tagged 2 moved as one body. The undoped stacks' and crystalline oxides' values were calculated beforehand in the DFT code, with the same PAW files. A threshold shift is the vacuum step of a blank, which is the same stack with a layer of HfO₂, less this stack's.", "check_against_measurements": "This method missed its check: for six elements, differences between mean shifts were 0.32 V off, where 0.25 was allowed and predicting no change gives 0.44. That supports a large change's direction, and not its size. The other quantities are unchecked. No measured shift was compared for Be. No measured shift was compared for Li.", "limits": "There is no silicon channel, gate metal or fixed charge, and the layer was put at the interface by hand. The potentials have no explicit long-range electrostatics. PET-MAD's energies favour large dipoles more than r²SCAN's do, so it probably exaggerates differences between layers. The slab's free faces can set its gap. The melt's height is fixed by an assumed volume for each oxide, which the added thickness mostly repeats.", "note": "This is one small glass. Its step scatters from glass to glass by 0.6 to 1.2 V, depending on the layer, so only the mean of many is a prediction. A state's shares are as the DFT code divides it among the atoms, and another division would give other shares.", "zero_of_the_shifts": "The blank only adds HfO₂ to HfO₂, which should shift nothing, yet its vacuum step lies 0.26 ± 0.05 V from that of the stack with no layer, for an unknown cause. So the zero of these shifts is unsure by about that much, and those from the blank were mostly more negative than the measured ones. This layer's mean shift is negative from the blank and positive from the stack with no layer, so the calculation doesn't show which way it moves a threshold.", "threshold_shift_of_all_cells_V": {"mean": -0.21, "standard_error": 0.079, "cells": 128, "mean_from_the_stack_with_no_layer": 0.055}, "r2SCAN": {"vacuum_step_hafnia_less_silica_eV": -2.018, "slab_gap_eV": 3.613, "highest_filled_state_shares": {"O": 0.94, "Si": 0.04, "Hf": 0.0, "Be": 0.02, "Li": 0.0}, "lowest_empty_state_shares": {"O": 0.4, "Si": 0.0, "Hf": 0.59, "Be": 0.0, "Li": 0.0}, "threshold_shift_V": 0.525, "largest_force_left_eV_per_angstrom": 0.096, "dopants": {"Be": {"effective_coordination_number": 3.01, "oxygen_bond_angstrom": 1.551, "share_of_its_oxygens_on_Si": 0.56, "share_of_its_oxygens_on_Hf": 0.38}, "Li": {"effective_coordination_number": 3.7, "oxygen_bond_angstrom": 1.97, "share_of_its_oxygens_on_Si": 0.57, "share_of_its_oxygens_on_Hf": 0.29}}, "Si_O_Si_bridges": 44, "oxygens_on_one_Si": 9, "O_O_bonds": 0}, "HSE06_on_that_structure": {"vacuum_step_hafnia_less_silica_eV": -2.129, "slab_gap_eV": 4.757}, "structure_from_the_learned_potentials": {"cell_angstrom": [10.5, 10.5, 28.0], "elements": "O Si Si O O Si Si O O Si O O Si O O O O O Si O O O O O O O O O Si O O Si O O O Si Si O O O Si O O O Si O O Si O O Si Si Si O Si O O O O Si O O Si Si Si O Si Si O O O O Hf Hf O Hf Hf O O O Hf Hf O O O O O O O O O O Hf O O O Hf Hf Hf O O O O O O Hf O Hf O O O O O O O O O Hf Hf Hf O O O Hf O O O Hf O O Hf Hf Hf O O Hf O O Hf O O Hf O Hf Be Be O O O Be Be Be Be Li O O Li O O", "tags": "100010111110100100110000101010101110111100001000010111000110101000100110121112112212122212122221121221112221121211222221211111121211212222111122111111111111111", "positions_angstrom": [[10.227, 0.245, 9.972], [2.773, 7.508, 6.34], [5.548, 6.995, 7.144], [3.584, 1.217, 8.085], [3.874, 0.051, 10.475], [3.217, 6.475, 8.85], [1.467, 3.044, 11.478], [2.098, 2.855, 12.976], [6.124, 0.663, 11.957], [6.258, 8.007, 12.91], [9.854, 6.106, 14.736], [2.497, 7.604, 7.94], [4.641, 0.03, 11.913], [8.548, 8.969, 6.182], [0.393, 4.509, 6.919], [2.182, 7.908, 12.531], [6.854, 7.806, 7.656], [10.115, 5.268, 9.282], [3.611, 1.474, 9.69], [5.687, 6.728, 12.134], [9.142, 8.653, 8.752], [6.147, 5.694, 6.383], [2.276, 0.732, 5.953], [8.913, 0.657, 7.719], [2.331, 2.251, 10.321], [10.33, 0.14, 5.575], [0.053, 2.253, 11.591], [8.212, 4.478, 7.626], [10.232, 0.698, 11.527], [4.796, 1.503, 5.803], [7.766, 7.108, 13.666], [2.027, 4.667, 6.872], [3.494, 6.347, 10.474], [8.762, 0.493, 12.167], [3.808, 0.918, 12.926], [0.05, 9.358, 9.173], [6.032, 3.365, 9.691], [4.714, 9.0, 12.515], [7.245, 8.866, 11.956], [10.126, 7.973, 12.835], [6.69, 4.342, 7.083], [7.545, 0.778, 5.459], [4.416, 7.71, 6.188], [2.776, 3.269, 6.463], [7.448, 10.384, 11.478], [5.593, 3.934, 8.225], [2.401, 5.958, 5.905], [9.656, 5.201, 7.734], [9.346, 6.672, 7.123], [1.168, 4.578, 11.228], [8.824, 0.057, 6.187], [3.112, 1.991, 13.866], [0.845, 8.612, 11.981], [0.752, 8.423, 10.335], [1.202, 10.078, 6.28], [2.55, 5.073, 8.361], [4.798, 6.534, 8.504], [0.808, 10.226, 12.272], [5.807, 4.634, 10.69], [6.364, 1.635, 6.216], [7.509, 2.584, 9.617], [6.475, 1.238, 7.798], [9.312, 6.6, 13.25], [3.366, 1.736, 6.57], [7.773, 1.135, 8.782], [0.888, 9.844, 7.871], [4.744, 5.649, 11.404], [8.456, 7.984, 7.448], [6.737, 3.186, 5.971], [3.817, 5.018, 12.537], [7.526, 10.479, 9.872], [1.851, 8.677, 5.687], [4.559, 3.105, 18.486], [4.565, 2.151, 22.115], [8.052, 4.67, 16.92], [8.102, 3.241, 18.418], [1.094, 8.363, 18.319], [2.814, 1.002, 22.539], [4.772, 1.814, 16.692], [6.305, 9.807, 18.878], [2.812, 10.068, 21.012], [6.317, 10.067, 21.01], [1.186, 7.062, 16.674], [4.564, 3.404, 20.534], [3.34, 8.487, 14.792], [6.317, 8.694, 22.48], [9.815, 8.693, 22.492], [8.075, 8.656, 20.529], [4.811, 9.643, 16.748], [2.812, 6.255, 22.541], [7.701, 7.175, 16.485], [4.565, 0.679, 20.725], [9.812, 4.813, 21.016], [8.064, 5.932, 20.721], [6.315, 1.002, 22.538], [0.937, 9.813, 16.921], [8.057, 8.403, 18.366], [4.564, 7.401, 22.112], [2.785, 5.791, 16.97], [1.056, 8.655, 20.529], [8.067, 3.406, 20.532], [8.058, 9.817, 16.919], [6.351, 7.254, 18.7], [6.314, 2.014, 18.725], [1.063, 0.682, 20.723], [2.811, 4.814, 21.019], [4.563, 5.929, 20.726], [1.003, 3.224, 18.414], [6.298, 4.548, 18.89], [6.316, 3.443, 22.486], [2.834, 2.014, 18.449], [8.066, 0.682, 20.72], [9.773, 9.748, 18.899], [9.739, 7.268, 18.228], [1.063, 3.404, 20.536], [2.81, 8.694, 22.48], [6.314, 6.254, 22.539], [8.066, 2.149, 22.114], [6.314, 4.815, 21.016], [6.317, 5.813, 17.289], [4.565, 8.654, 20.529], [2.881, 4.528, 18.765], [4.667, 7.006, 16.766], [6.379, 0.577, 17.297], [9.812, 4.532, 18.837], [9.746, 2.009, 18.818], [1.0, 4.553, 16.892], [8.066, 7.401, 22.112], [4.776, 4.334, 16.79], [9.81, 3.441, 22.49], [9.743, 0.61, 17.383], [2.572, 0.6, 16.982], [1.061, 7.402, 22.113], [2.837, 7.265, 18.545], [9.811, 6.25, 22.541], [9.814, 10.063, 21.014], [9.814, 0.998, 22.541], [1.062, 5.93, 20.725], [4.539, 8.403, 18.402], [8.062, 1.795, 16.877], [2.862, 9.783, 18.735], [9.895, 5.815, 16.727], [2.814, 3.444, 22.491], [1.063, 2.148, 22.118], [4.647, 3.096, 15.838], [4.654, 8.498, 15.524], [9.397, 5.629, 12.006], [2.898, 5.551, 15.023], [0.852, 1.79, 16.947], [3.545, 4.68, 13.983], [3.377, 8.504, 13.315], [7.33, 7.611, 15.065], [10.246, 5.154, 10.787], [2.231, 5.96, 11.878], [4.114, 3.195, 14.435], [6.013, 8.301, 14.568], [1.858, 7.292, 14.757], [4.9, 2.324, 10.12], [2.583, 1.168, 15.11]]}, "structure_after_r2SCAN": {"cell_angstrom": [10.5, 10.5, 28.0], "elements": "O Si Si O O Si Si O O Si O O Si O O O O O Si O O O O O O O O O Si O O Si O O O Si Si O O O Si O O O Si O O Si O O Si Si Si O Si O O O O Si O O Si Si Si O Si Si O O O O Hf Hf O Hf Hf O O O Hf Hf O O O O O O O O O O Hf O O O Hf Hf Hf O O O O O O Hf O Hf O O O O O O O O O Hf Hf Hf O O O Hf O O O Hf O O Hf Hf Hf O O Hf O O Hf O O Hf O Hf Be Be O O O Be Be Be Be Li O O Li O O", "tags": "100010111110100100110000101010101110111100001000010111000110101000100110121112112212122212122221121221112221121211222221211111121211212222111122111111111111111", "positions_angstrom": [[10.223, 0.218, 10.003], [2.773, 7.508, 6.34], [5.548, 6.995, 7.144], [3.584, 1.217, 8.085], [3.963, -0.053, 10.33], [3.217, 6.475, 8.85], [1.449, 2.933, 11.51], [2.082, 2.805, 13.026], [6.096, 0.549, 11.978], [6.237, 7.899, 12.847], [9.79, 5.851, 14.589], [2.497, 7.604, 7.94], [4.624, -0.095, 11.811], [8.548, 8.969, 6.182], [0.393, 4.509, 6.919], [2.147, 7.784, 12.507], [6.854, 7.806, 7.656], [10.115, 5.268, 9.282], [3.633, 1.428, 9.682], [5.563, 6.603, 12.212], [9.142, 8.653, 8.752], [6.147, 5.694, 6.383], [2.276, 0.732, 5.953], [8.913, 0.657, 7.719], [2.329, 2.126, 10.374], [10.33, 0.14, 5.575], [0.051, 2.127, 11.7], [8.212, 4.478, 7.626], [10.206, 0.584, 11.576], [4.796, 1.503, 5.803], [7.736, 7.001, 13.551], [2.027, 4.667, 6.872], [3.482, 6.352, 10.462], [8.722, 0.354, 12.185], [3.664, 0.803, 12.687], [0.05, 9.358, 9.173], [6.039, 3.344, 9.676], [4.669, 8.902, 12.464], [7.172, 8.74, 11.825], [10.091, 7.757, 12.715], [6.69, 4.342, 7.083], [7.545, 0.778, 5.459], [4.416, 7.71, 6.188], [2.776, 3.269, 6.463], [7.413, 10.286, 11.445], [5.593, 3.934, 8.225], [2.401, 5.958, 5.905], [9.656, 5.201, 7.734], [9.346, 6.672, 7.123], [1.106, 4.45, 11.218], [8.824, 0.057, 6.187], [3.164, 1.86, 13.749], [0.811, 8.479, 11.944], [0.771, 8.394, 10.298], [1.202, 10.078, 6.28], [2.55, 5.073, 8.361], [4.798, 6.534, 8.504], [0.74, 10.074, 12.326], [5.849, 4.634, 10.648], [6.364, 1.635, 6.216], [7.52, 2.57, 9.621], [6.475, 1.238, 7.798], [9.248, 6.404, 13.138], [3.366, 1.736, 6.57], [7.773, 1.135, 8.782], [0.888, 9.844, 7.871], [4.709, 5.564, 11.338], [8.456, 7.984, 7.448], [6.737, 3.186, 5.971], [3.745, 4.791, 12.331], [7.511, 10.467, 9.855], [1.851, 8.677, 5.687], [4.642, 2.745, 18.22], [4.601, 1.732, 21.877], [8.064, 4.367, 16.725], [8.153, 2.881, 18.184], [1.098, 7.963, 18.107], [2.85, 0.583, 22.301], [5.157, 1.697, 16.366], [6.351, 9.405, 18.634], [2.847, 9.649, 20.774], [6.353, 9.648, 20.772], [1.185, 6.684, 16.478], [4.6, 2.985, 20.295], [3.295, 8.374, 14.747], [6.352, 8.275, 22.242], [9.85, 8.274, 22.253], [8.111, 8.237, 20.291], [4.715, 9.475, 16.636], [2.848, 5.836, 22.302], [7.682, 6.897, 16.32], [4.6, 0.26, 20.486], [9.848, 4.394, 20.778], [8.1, 5.512, 20.482], [6.351, 0.583, 22.3], [0.954, 9.388, 16.684], [8.069, 8.05, 18.138], [4.6, 6.982, 21.874], [2.794, 5.414, 16.761], [1.092, 8.236, 20.291], [8.102, 2.987, 20.294], [8.089, 9.481, 16.683], [6.363, 6.86, 18.543], [6.368, 1.597, 18.575], [1.099, 0.263, 20.485], [2.847, 4.396, 20.78], [4.599, 5.51, 20.488], [1.083, 2.8, 18.159], [6.33, 4.15, 18.641], [6.352, 3.024, 22.248], [2.987, 1.581, 18.087], [8.102, 0.263, 20.482], [9.802, 9.354, 18.664], [9.741, 6.874, 18.032], [1.099, 2.985, 20.298], [2.846, 8.275, 22.242], [6.35, 5.834, 22.301], [8.102, 1.73, 21.876], [6.35, 4.396, 20.777], [6.336, 5.509, 17.086], [4.601, 8.235, 20.291], [2.905, 4.095, 18.552], [4.748, 6.821, 16.502], [6.449, 0.273, 17.075], [9.874, 4.136, 18.576], [9.804, 1.626, 18.602], [1.063, 4.162, 16.655], [8.102, 6.982, 21.873], [4.739, 4.138, 16.584], [9.846, 3.022, 22.252], [9.785, 0.245, 17.159], [2.614, 0.096, 16.72], [1.097, 6.983, 21.875], [2.887, 6.868, 18.301], [9.847, 5.831, 22.303], [9.85, 9.644, 20.776], [9.85, 0.579, 22.303], [1.098, 5.511, 20.487], [4.562, 8.073, 18.197], [8.138, 1.473, 16.677], [2.836, 9.37, 18.554], [9.934, 5.44, 16.545], [2.85, 3.025, 22.253], [1.099, 1.729, 21.88], [4.84, 2.938, 15.576], [4.643, 8.239, 15.426], [9.257, 5.418, 11.912], [2.899, 5.34, 14.806], [0.901, 1.37, 16.724], [3.487, 4.426, 13.763], [3.341, 8.411, 13.263], [7.316, 7.465, 14.96], [10.196, 5.016, 10.755], [2.2, 5.84, 11.796], [4.233, 3.032, 14.207], [6.016, 8.214, 14.495], [1.89, 7.058, 14.617], [4.899, 2.311, 10.13], [2.776, 1.002, 15.011]]}, "run_times": ["melt and quench of 2 cells with the learned potential PET-MAD, 64 runs (159 atoms): 2,230 to 5,603 s each on 4 vCPUs (AMD EPYC, Intel Xeon).", "r²SCAN relaxation, 128 runs (159 atoms): 107 to 1,411 s each on 16 vCPUs (AMD EPYC, Intel Xeon).", "HSE06 single point, 4 runs (159 atoms): 487 to 757 s each on 16 vCPUs (AMD EPYC, Intel Xeon)."]}